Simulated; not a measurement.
{"formula": "BaRh2Si9", "space_group": "C2/c", "property": "point defect", "of": {"defect": "Ge on Si's site", "site": ["Si", "4e", 0, 0.7504, 0.25]}, "method": {"name": "r²SCAN supercell at one k-point, searched from several starting structures in PBEsol, corrected for its size, and set against HSE06's band edges", "program": "VASP 6.6.1, with our DFT code for the band edges and the permittivity, and pydefect 0.10.1 for the correction"}, "notes": ["An electron that might trap itself beside it wasn't sought. Only the nearest neighbours are listed, so longer bonds may be left out.", "The remaining notes are on the crystal's structure and ground state.", "In an intermetallic compound, boride, carbide or silicide of a transition metal, the gap in r²SCAN can be too wide as well as too narrow."], "structure": {"cell": {"a": 6.235, "b": 21.366, "c": 6.249, "beta": 90.36}, "sites": [["Ba", "4e", 0, 0.1869, 0.25], ["Rh", "4e", 0, 0.569, 0.25], ["Rh", "4e", 0, 0.9318, 0.25], ["Si", "4e", 0, 0.7504, 0.25], ["Si", "8f", 0.0006, 0.3402, 0.5248], ["Si", "8f", 0.1264, 0.0435, 0.1113], ["Si", "8f", 0.128, 0.4555, 0.3889], ["Si", "8f", 0.2267, 0.159, 0.7528]], "relaxed_in": "r²SCAN", "starting_structure": "a calculated one from the Materials Project"}, "values": {"host_band_gap_eV": 0.34, "stable_charges": [0], "transition_levels": [], "formation_energy_with_fermi_level_at_valence_band_top_eV": {"0": 0.31}, "formation_energy_with_fermi_level_in_mid_gap_eV": 0.31, "growth_for_these_energies": {"favours_the_defect": "most", "chemical_potentials_from_elements_at_0_K_eV": {"Ge": -0.26, "Si": 0.0}, "in_equilibrium_with": ["the phases into which the crystal would decompose, in its place", "solid BaSi₂ from the Materials Project", "solid BaGe₂ from the Materials Project"]}}, "ground_state": {"method": "r²SCAN", "program": "our DFT code", "energy_above_hull_meV_per_atom": 11, "magnetic_order": "none"}, "notes_on_the_results": {"notes": ["Charges from +2 to −2 were calculated, in a supercell of 96 atoms whose images lie 12.5 Å apart. There, at one mean-value k-point, away from Γ, VASP relaxed 16 defect structures with PBEsol, and then, with r²SCAN, the best at each charge that the defect held. A relaxation stops, often at its first step in the second functional, once it is predicted to gain under 4 meV more in the first or 8 meV in the second, and that gain is counted. One that runs out of steps may have up to 50 meV left. The size correction (after Kumagai and Oba) uses a static permittivity of 30 to 45 by axis, from our DFT code's perturbation theory with r²SCAN. That functional gives this crystal a direct gap of only 0.30 eV, so the permittivity is a rough one, from a coarse k-mesh that avoids the points of high symmetry. Of three sites it is on the one that is lowest at a charge of 0, by 0.19 and 0.23 eV in PBEsol. Its other charges were started only there, and on another site its levels may differ. Of the five sites that Si has, only three were calculated.", "Aligned by the mean electrostatic potential, HSE06's valence-band top lies 0.20 eV below r²SCAN's, and its conduction-band bottom level with r²SCAN's, whose gap is 0.14 eV with the supercell's settings. Unless it is said below, a deep level stays put while those edges move, so its depth changes by that edge's shift.", "The defect is neutral at every Fermi level, with no level in the gap.", "At a charge of 0, it has 4 Si at 2.44 Å, where Si had 4 Si at 2.39 Å.", "These energies put the crystal 11 meV per atom above its competing phases of other formulas, which is within the functional's error, so it is taken as level with them, which narrows the chemical potentials' range or fixes them."], "on_the_method": {"known_error": "This sort of defect wasn't checked systematically, but donors' levels deeper than 0.1 eV were 0.4 eV from measured ones on average, and anion vacancies' 0.6 eV; formation energies were 0.5 eV off for Schottky and Frenkel pairs, nearly all in halides, and a like calculation of neutral oxygen vacancies was 0.8 eV off."}}, "run_times": {"this_property": ["Our DFT code, r²SCAN single point (24 atoms, 24 k-points): 6 s on 4 vCPUs (AMD EPYC 9R45).", "Our DFT code, HSE06 single point with band energies, 3 runs (24 atoms, 36 k-points): from 2.4 min (bands at 5 k-points) to 3.9 min (bands at 10 k-points) on 32 vCPUs, summing to 8.8 min.", "Our DFT code, r²SCAN single point with band energies (24 atoms, 48 k-points, bands at 4 k-points): 24 s on 4 vCPUs (Intel Xeon Platinum 8375C).", "Our DFT code, r²SCAN DFPT permittivity and Born charges with their ground state (24 atoms, 36 k-points): 35 min on 4 vCPUs (Intel Xeon).", "Our DFT code, r²SCAN DFPT Γ-point phonons with their ground state (24 atoms, 36 k-points): 3.8 min on one H100 GPU.", "pydefect, finite-size charge corrections, 11 runs: 2 to 4 s each on 4 vCPUs, summing to 33 s.", "Its runs, timed or not, include those on the perfect crystal, and any on an element, but not those behind its hull of competing phases."]}}